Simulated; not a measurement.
{"material": "Ag(111) on B-ended VB₂(0001) (aluminium diboride structure)", "family": "metal films on borides", "design": {"metal": "Ag(111)", "substrate": "VB2(0001):B"}, "interface": "Ag(111) on B-ended VB₂(0001) (aluminium diboride structure)", "metal_structure": "fcc", "model": "A clean film on a clean face, at 0 K. It is strained to a common cell with at least six of its atoms to a layer, and never to a smaller one or a multiple of that, even where the two lattices match, so it usually meets the face at many different sites. The work of adhesion is the work to part them, or twice the metal's surface energy if that is less. The contact angle follows from it by the Young–Dupré equation.", "method": "r²SCAN+rVV10 with PAW at 450 eV, in the DFT code. The learned potential PET-MAD searched for the face's reconstruction and the film's placing, and DFT relaxed the lowest that it found, with the ceramic's lower half held and the film's outer layers rigid. There is no dipole correction. Each material's crystal and surface energy, and an insulator's band edges, were calculated once beforehand, and aren't among this design's timed runs.", "check_against_measurements": {"summary": "The work of adhesion was compared with published wetting, mostly read at second hand (Samsonov 1973, Passerone 2006 and 2007, and others). Nearly all is of liquid drops, whose works were divided by 0.78, the median ratio of the liquids' measured tensions to the calculated surface energies. On 18 pairs, changes were 1.21 J/m² off, against 1.36 for predicting none. All 18 were calculated to wet fully, though 13 were measured at over 90°, perhaps on oxidised faces. Each value is then twice the metal's surface energy, whatever the substrate. With one disputed pair, Cu on TiB₂, the method is no better than predicting no change. The height is unchecked. Those pairs are all on TiB₂, ZrB₂ and HfB₂, so the other borides are unchecked, as are films of Sb, Bi and compounds.", "properties": {"work of adhesion": {"bar": "missed, with an error in a change of 1.21 J/m² where at most 0.45 was allowed, and 55% of signs right where 80% were needed", "least_change_taken_as_resolved": "1.3 J/m²"}}}, "known_limit": "The work to part is the strained film's, while the metal's surface energy is the unstrained one. The contact angle, the cap on the work of adhesion and any interface energy therefore mix the two, and may be biased where the strain changes the film's area by over 5%, as it does in this cell. The size of that bias wasn't calculated.", "work_of_adhesion_J_per_m2": 2.44, "work_to_part_J_per_m2": 2.44, "work_to_part_before_sides_relax_J_per_m2": 2.47, "work_to_part_by_PET_MAD_J_per_m2": 1.77, "given_back_as_sides_relax_J_per_m2": {"film": 0.01, "ceramic": 0.02}, "contact_angle_degrees": 13, "metal_surface_energy_J_per_m2": 1.24, "ceramic_surface_energy_mean_of_both_faces_J_per_m2": 3.79, "first_layer_above_highest_ceramic_atom_angstrom": 2.2, "first_layer_to_nearest_ceramic_atom": {"Ag–B": {"least_angstrom": 2.31, "mean_angstrom": 2.38, "film_atoms": 7, "film_atoms_near_the_least": 7, "near_means_within_angstrom": 0.35}, "Ag–V": {"least_angstrom": 3.73, "mean_angstrom": 3.9, "film_atoms": 7, "film_atoms_near_the_least": 6, "near_means_within_angstrom": 0.35}}, "in_the_top_angstrom_of_a_cell_of_the_bare_face": "2 B", "area_angstrom2": 54.0, "film_principal_strains": [0.0353, 0.0353], "angle_as_laid_between_film_shortest_in_plane_bond_and_face_shortest_repeat_degrees": 21.8, "k_mesh": [4, 4, 1], "structure_relaxed_by_PET_MAD": {"cell_angstrom": [[-7.459, 2.584, 0.0], [-5.967, -5.167, 0.0], [0.0, 0.0, 27.563]], "elements": ["B", "B", "B", "B", "B", "B", "B", "B", "B", "B", "B", "B", "B", "B", "V", "V", "V", "V", "V", "V", "V", "B", "B", "B", "B", "B", "B", "B", "B", "B", "B", "B", "B", "B", "B", "V", "V", "V", "V", "V", "V", "V", "B", "B", "B", "B", "B", "B", "B", "B", "B", "B", "B", "B", "B", "B", "V", "V", "V", "V", "V", "V", "V", "Ag", "Ag", "Ag", "Ag", "Ag", "Ag", "Ag", "Ag", "Ag", "Ag", "Ag", "Ag", "Ag", "Ag", "Ag", "Ag", "Ag", "Ag", "Ag", "Ag", "Ag", "Ag", "Ag", "Ag", "Ag", "Ag", "Ag", "Ag"], "positions_angstrom": [[-4.479, 0.864, 12.915], [-8.947, -1.732, 12.862], [-7.454, -4.299, 12.861], [-5.977, -1.722, 12.874], [-11.935, -1.729, 12.92], [-2.981, -1.722, 12.94], [-7.455, 0.863, 12.924], [-8.951, -3.442, 12.917], [-7.455, -0.861, 12.903], [-5.971, -3.448, 12.91], [-4.481, -0.856, 12.91], [-10.44, -0.869, 12.913], [-1.485, -0.857, 12.899], [-5.969, 1.723, 12.838], [-10.45, -2.579, 11.369], [-8.961, -0.008, 11.368], [-7.46, -2.58, 11.365], [-5.958, 0.004, 11.368], [-4.476, -2.57, 11.369], [-2.973, -0.007, 11.368], [-7.461, 2.58, 11.368], [-4.474, 0.863, 9.867], [-8.951, -1.722, 9.861], [-7.459, -4.306, 9.861], [-5.967, -1.721, 9.862], [-11.935, -1.721, 9.868], [-2.984, -1.722, 9.869], [-7.459, 0.861, 9.868], [-8.95, -3.445, 9.867], [-7.459, -0.86, 9.866], [-5.966, -3.444, 9.867], [-4.474, -0.86, 9.867], [-10.444, -0.861, 9.868], [-1.491, -0.862, 9.866], [-5.967, 1.723, 9.858], [-10.442, -2.584, 8.37], [-8.95, -0.0, 8.37], [-7.459, -2.584, 8.37], [-5.967, 0.0, 8.37], [-4.475, -2.584, 8.37], [-2.983, 0.0, 8.37], [0.0, 0.0, 8.37], [-4.477, 0.862, 6.822], [-8.952, -1.722, 6.822], [-7.46, -4.306, 6.822], [-5.968, -1.722, 6.822], [-11.935, -1.722, 6.822], [-2.985, -1.722, 6.822], [-7.46, 0.862, 6.822], [-8.952, -3.444, 6.821], [-7.46, -0.861, 6.821], [-5.968, -3.444, 6.821], [-4.476, -0.861, 6.821], [-10.443, -0.861, 6.821], [-1.493, -0.861, 6.821], [-5.968, 1.723, 6.821], [-10.444, -2.583, 5.5], [-8.952, 0.001, 5.5], [-7.461, -2.583, 5.5], [-5.969, 0.001, 5.5], [-4.477, -2.583, 5.5], [-2.985, 0.001, 5.5], [-5.969, -5.167, 5.5], [-14.328, -1.507, 15.111], [-9.198, -2.296, 15.106], [-11.521, -0.477, 15.042], [-6.49, -1.178, 15.106], [-14.759, -4.425, 15.061], [-9.716, -5.227, 15.064], [-12.004, -3.383, 15.122], [-13.706, -3.129, 17.409], [-8.598, -3.889, 17.387], [-10.928, -2.032, 17.402], [-13.256, -0.181, 17.384], [-8.175, -0.902, 17.386], [-16.48, -4.242, 17.36], [-11.371, -4.984, 17.408], [-13.07, -4.736, 19.71], [-15.414, -2.89, 19.71], [-10.299, -3.628, 19.71], [-12.643, -1.783, 19.71], [-7.529, -2.521, 19.71], [-9.873, -0.676, 19.71], [-4.758, -1.414, 19.71], [-14.348, -1.537, 22.062], [-9.234, -2.275, 22.062], [-11.578, -0.43, 22.062], [-6.463, -1.168, 22.062], [-14.774, -4.49, 22.062], [-9.66, -5.228, 22.062], [-12.004, -3.382, 22.062]]}, "structure_relaxed_by_DFT": {"cell_angstrom": [[-7.459, 2.584, 0.0], [-5.967, -5.167, 0.0], [0.0, 0.0, 27.563]], "elements": ["B", "B", "B", "B", "B", "B", "B", "B", "B", "B", "B", "B", "B", "B", "V", "V", "V", "V", "V", "V", "V", "B", "B", "B", "B", "B", "B", "B", "B", "B", "B", "B", "B", "B", "B", "V", "V", "V", "V", "V", "V", "V", "B", "B", "B", "B", "B", "B", "B", "B", "B", "B", "B", "B", "B", "B", "V", "V", "V", "V", "V", "V", "V", "Ag", "Ag", "Ag", "Ag", "Ag", "Ag", "Ag", "Ag", "Ag", "Ag", "Ag", "Ag", "Ag", "Ag", "Ag", "Ag", "Ag", "Ag", "Ag", "Ag", "Ag", "Ag", "Ag", "Ag", "Ag", "Ag", "Ag", "Ag"], "positions_angstrom": [[-4.479, 0.862, 12.885], [-8.948, -1.73, 12.846], [-7.456, -4.301, 12.846], [-5.976, -1.722, 12.854], [-11.935, -1.73, 12.891], [-2.982, -1.724, 12.895], [-7.455, 0.864, 12.896], [-8.952, -3.439, 12.887], [-7.453, -0.864, 12.878], [-5.975, -3.451, 12.885], [-4.48, -0.856, 12.874], [-10.443, -0.869, 12.878], [-1.487, -0.86, 12.869], [-5.969, 1.721, 12.829], [-10.447, -2.584, 11.361], [-8.954, -0.009, 11.371], [-7.459, -2.583, 11.356], [-5.966, 0.002, 11.36], [-4.48, -2.577, 11.374], [-2.976, -0.002, 11.37], [-7.46, 2.581, 11.359], [-4.475, 0.86, 9.866], [-8.952, -1.722, 9.863], [-7.459, -4.308, 9.863], [-5.966, -1.722, 9.864], [-11.934, -1.722, 9.867], [-2.984, -1.723, 9.87], [-7.46, 0.86, 9.866], [-8.951, -3.446, 9.866], [-7.459, -0.861, 9.864], [-5.967, -3.445, 9.866], [-4.474, -0.862, 9.867], [-10.443, -0.86, 9.868], [-1.493, -0.863, 9.866], [-5.967, 1.722, 9.861], [-10.442, -2.584, 8.37], [-8.95, 0.0, 8.37], [-7.459, -2.584, 8.37], [-5.967, 0.0, 8.37], [-4.475, -2.584, 8.37], [-2.983, 0.0, 8.37], [0.0, 0.0, 8.37], [-4.477, 0.862, 6.822], [-8.952, -1.722, 6.822], [-7.46, -4.306, 6.822], [-5.968, -1.722, 6.822], [-11.935, -1.722, 6.822], [-2.985, -1.722, 6.822], [-7.46, 0.862, 6.822], [-8.952, -3.444, 6.821], [-7.46, -0.861, 6.821], [-5.968, -3.444, 6.821], [-4.476, -0.861, 6.821], [-10.443, -0.861, 6.821], [-1.493, -0.861, 6.821], [-5.968, 1.723, 6.821], [-10.444, -2.583, 5.5], [-8.952, 0.001, 5.5], [-7.461, -2.583, 5.5], [-5.969, 0.001, 5.5], [-4.477, -2.583, 5.5], [-2.985, 0.001, 5.5], [-5.969, -5.167, 5.5], [-14.328, -1.513, 15.112], [-9.205, -2.303, 15.107], [-11.517, -0.484, 15.052], [-6.486, -1.179, 15.105], [-14.762, -4.423, 15.065], [-9.72, -5.245, 15.066], [-12.004, -3.391, 15.134], [-13.708, -3.136, 17.383], [-8.596, -3.899, 17.361], [-10.925, -2.043, 17.376], [-13.261, -0.189, 17.361], [-8.173, -0.92, 17.361], [-16.478, -4.255, 17.349], [-11.37, -4.997, 17.381], [-13.07, -4.727, 19.639], [-15.414, -2.882, 19.639], [-10.3, -3.62, 19.639], [-12.644, -1.775, 19.639], [-7.53, -2.513, 19.639], [-9.874, -0.667, 19.639], [-4.759, -1.406, 19.639], [-14.349, -1.529, 21.992], [-9.235, -2.267, 21.992], [-11.579, -0.421, 21.992], [-6.464, -1.16, 21.992], [-14.775, -4.481, 21.992], [-9.661, -5.22, 21.992], [-12.005, -3.374, 21.992]]}, "run_times": ["search of a film's placings with PET-MAD (91 atoms): 50 s on 16 vCPUs (AMD EPYC).", "r²SCAN+rVV10 relaxation of a slab, 5 runs (28 to 91 atoms): 43 to 153 s each on 16 vCPUs (AMD EPYC, Intel Xeon)."]}